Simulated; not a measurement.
{"formula": "RbLuO2", "space_group": "R-3m", "property": "point defect", "of": {"defect": "Zr on Lu's site"}, "method": {"name": "HSE06 supercell at one k-point, with the atoms held where r²SCAN left them after a search in PBEsol, and corrected for its size", "program": "VASP 6.6.1, with our DFT code for the band gap and the permittivities, and pydefect 0.10.1 for the correction"}, "notes": ["Charges from +1 to −1 were calculated, in a supercell of 48 atoms whose images lie 9.6 Å apart. There, at one mean-value k-point, away from Γ, VASP relaxed nine defect structures with PBEsol, and then, with r²SCAN, the best at each charge that the defect held. A relaxation stops, often at its first step in the second functional, once it is predicted to gain under 4 meV more in the first or 8 meV in the second, and that gain is counted. One that runs out of steps may have up to 50 meV left. The size correction (after Kumagai and Oba) uses a static permittivity of 9.8 to 16.7 by axis.", "Only the nearest neighbours are listed, so longer bonds may be left out.", "The remaining notes are on the crystal's structure and ground state.", "The gap in r²SCAN is typically 20 to 30% too narrow, by our tests."], "caution": "Some of these results are doubtful; see the notes after them.", "structure": {"cell": {"a": 3.4, "c": 19.464}, "sites": [["Rb", "3a", 0, 0, 0], ["Lu", "3b", 0, 0, 0.5], ["O", "6c", 0, 0, 0.2246]], "relaxed_in": "r²SCAN", "starting_structure": "a measured one from the Crystallography Open Database"}, "values": {"host_band_gap_eV": 5.02, "stable_charges": [1, 0], "further_charges_may_be_stable": true, "transition_levels": [{"charges": "+1/0", "above_valence_band_eV": null, "below_conduction_band_eV": null}]}, "ground_state": {"method": "r²SCAN", "program": "our DFT code", "energy_above_hull_meV_per_atom": 0, "magnetic_order": "none"}, "notes_on_the_results": {"notes": ["VASP then ran HSE06 on three of the defect's structures and on the perfect cell, with the atoms held. Those are the states that were stable in r²SCAN or might become so, with any other spin that lay lowest in PBEsol but that neither of the two could hold, and the hybrid hasn't tested any other charge. The valence-band top is the perfect cell's highest level, moved by r²SCAN's step from its k-point to the true top, and the gap of 5.0 eV is HSE06's by our DFT code.", "As the Fermi level rises through the gap, the defect's charge goes from +1 to 0. (+1/0) isn't settled: at a charge of 0, the study in r²SCAN, with self-interaction taken out, traps its electron, and the hybrid binds it less than that study does, and by under 0.6 eV if at all, on a structure from that study. It isn't known whether the defect can turn negative.", "Counting from the valence-band top, the study from r²SCAN's energies, in the same gap, has (+1/0) at 4.38 eV. That study's energy at a charge of 0 isn't plain r²SCAN's, whose self-interaction tends to spread a carrier. The trapped electron's energy is taken from its orbital, as calculated in the same structure without that carrier.", "At a charge of +1, it has 6 O at 2.15 Å, where Lu had 6 O at 2.26 Å.", "With self-interaction taken out, the study in r²SCAN traps an electron 0.64 eV from the conduction-band bottom, at a charge of 0. Methods can differ by half an eV or more on such a carrier, even on one structure.", "Where Zr has a partly filled d or f shell, its levels are less sure, since its structures and spins come from semilocal functionals, and a hybrid too can misplace such a shell. At a charge of −1 the extra electrons spread widely from each of the search's usual starting structures that settled in PBEsol, whose conduction band lies too low. So three distorted starting structures were relaxed again at a k-point where that band lies 0.33 eV higher. None gave a settled structure with those electrons localised in the gap. A DX centre isn't ruled out.", "These further numbers aren't settled. A state at a charge of 0 isn't counted, since a carrier is bound less than in r²SCAN with its self-interaction taken out. If it is counted, then by HSE06's own states, at +1 and 0, (+1/0) lies 0.14 eV below the conduction-band bottom.", "No starting structure put a second electron into the first one's distortion, so a state with two may lie lower than any here, which would deepen its level or add one.", "HSE06 often makes so wide a gap too narrow, by a few tenths of an eV or, in the widest, by over 2 eV, so levels may lie further from one edge or both than is given, and one just inside the true gap may be missed.", "Another form of this crystal is 2 meV per atom lower, so this one may be unstable to a distortion that this supercell can't hold."], "on_the_method": {"known_error": "Twenty donors' levels were 0.13 eV from measured ones on average, but the eight deeper than 0.1 eV were 0.3 off and the worst 1.2."}}, "run_times": {"this_property": ["Our DFT code, r²SCAN single point (4 atoms, 196 k-points): 6 s on 4 vCPUs (Intel Xeon).", "Our DFT code, HSE06 single point with band energies (4 atoms, 100 k-points, bands at 1 k-point): 11 s on 16 vCPUs (Intel Xeon).", "Our DFT code, r²SCAN single point with band energies (4 atoms, 432 k-points, bands at 4 k-points): 5 s on 4 vCPUs (Intel Xeon).", "Our DFT code, r²SCAN DFPT Γ-point phonons, permittivity and Born charges with their ground state (4 atoms, 196 k-points, further k-points of its own for the field's response): 21 s on 4 vCPUs (AMD EPYC).", "pydefect, finite-size charge corrections, 14 runs: 2 to 4 s each on 4 vCPUs, summing to 33 s.", "Its runs, timed or not, include those on the perfect crystal, and the semilocal search for the defect's structures."]}}